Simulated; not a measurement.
{"material": "amorphous Si₀.₇Zr₀.₃O₂ on Si", "family": "amorphous insulators on silicon, germanium and other cubic channels", "design": {"channel": "Si", "host": "Si", "guest": "Zr", "share": 0.3, "nitrogen": 0}, "what": "one periodic stack of amorphous Si₀.₇Zr₀.₃O₂ and Si(001), with two interfaces", "formula": "Zr12O96Si116", "method": "A stack is periodic, with two abrupt interfaces on Si(001), and has no native oxide, interlayer, hydrogen or fixed charge. The insulator has just enough extra anions to take the electrons of the faces' cut bonds. The insulator was melted and quenched between the faces by the learned potential PET-MAD, with every mass set to 25 u, under restraints that keep the channel whole, its back bonds free of anions, the anions apart and the film unpolarised. Then r²SCAN relaxed it for up to about eight steps at one k-point, with the channel's inner planes held, and lined up the two sides by the potentials at their atoms. The insulator's edges are medians over 6 cells of the glass alone, which PET-MAD quenched and r²SCAN relaxed. They are from PBE0 with 1/ε∞ of exact exchange, in one snapshot of PET-MAD's zero-point and 300 K vibrations. The channel's edges are HSE06's at r²SCAN's lattice, with the valence edge raised as spin–orbit coupling raises r²SCAN's. The code is our DFT code, but for the channel's lattice and spin–orbit shift and the glass's ε∞, which are VASP's.", "check_against_measurements": {"summary": "This method failed its check, against internal photoemission from one group on 12 channels and photoemission from seven groups on silicon. Between channels, a change in the insulator's conduction edge over the channel's valence edge was 0.68 eV off (root mean square), where 0.5 was allowed and predicting no change gives 0.70. A change of insulator was 0.69 eV off for electrons, against 0.64, and 0.87 for holes, against 0.92. Without silica, both were about twice as far off as predicting no change. Against internal photoemission, the conduction edges of insulators other than silica lay 0.5 eV too low on silicon, on average, and 0.5 eV too high on germanium. Barriers for holes were 0.7 eV too high on average, and Al₂O₃'s and HfO₂'s on silicon 0.9 to 2.3 eV too high. Nine of the alloy channels weren't compared, SiGe among them. The channel's gap, which the barrier for electrons subtracts, is unchecked, as are the density, the permittivity and the bonds.", "properties": {}}, "caveats": ["The potential feels no long-range field, and it sets where the ions near the interface end up, and so the interface's dipole. Melting eight pairs again in r²SCAN moved their mean barriers by up to 0.7 eV, and the standard errors leave that out.", "A stack has a gap if r²SCAN gives it over 0.3 eV at its one k-point. The others are averaged in, and the mean is unsound if they are the majority.", "By our own rule, a cell is partly crystallised if its cations' strongest Bragg peak is over half a perfect crystal's. Glassy ones have 0.15 to 0.4 of it, and some lie between.", "The hybrid's gaps of these glasses can miss those of real films by about 2 eV either way. Silica's is 9.9 eV against a measured 8.9 (Afanas'ev and Stesmans, 2000)."], "against_photoemission": "This very pair wasn't compared. In the check's SiO₂ on Si, the insulator's conduction edge over the channel's valence edge is 0.11 eV below the median of 3 series of measurements (whose values span 0.2 eV), and the barrier for holes is 1.13 eV above the median of 5 series of measurements (whose values span 0.5 eV). This design may miss by another amount.", "this_stack": {"electron_barrier_ev": 1.911, "hole_barrier_ev": 5.163, "r2scan_gap_at_one_k_point_ev": 0.537}, "mean_of_all_stacks": {"electron_barrier_ev": 2.273, "hole_barrier_ev": 4.801, "percent_with_a_gap": 100.0}, "partly_crystallised": false, "strongest_bragg_peak_of_the_cations": 0.201, "mean_atom_of_the_channel_faces": {"bonds_to_insulator_anions": 2.062, "bonds_to_insulator_cations": 0.0, "bonds_along_the_face": 0.0, "share_with_under_four_bonds": 0.0}, "largest_force_left_ev_angstrom": 0.108, "quench_ps": 13.8, "structure_from_learned_potential": {"lattice_angstrom": [[10.88, 0.0, 0.0], [0.0, 10.88, 0.0], [0.0, 0.0, 32.826]], "sites_fractional": [["Si", 0.0272, 0.0318, 0.4161], ["Si", 0.2406, 0.2299, 0.4164], ["Si", 0.0212, 0.5282, 0.4173], ["Si", 0.2187, 0.7428, 0.4146], ["Si", 0.5387, 0.0148, 0.4137], ["Si", 0.7013, 0.2372, 0.4297], ["Si", 0.5228, 0.5387, 0.4139], ["Si", 0.7367, 0.7375, 0.4108], ["Si", 0.1284, 0.3779, 0.3771], ["Si", 0.3867, 0.1265, 0.375], ["Si", 0.1205, 0.8837, 0.372], ["Si", 0.371, 0.6357, 0.3747], ["Si", 0.6314, 0.3801, 0.3766], ["Si", 0.8748, 0.1419, 0.3783], ["Si", 0.632, 0.8767, 0.3696], ["Si", 0.878, 0.6227, 0.3728], ["Si", 0.0018, 0.2537, 0.3337], ["Si", 0.2562, 0.0032, 0.3323], ["Si", 0.9982, 0.7535, 0.3314], ["Si", 0.2529, 0.5006, 0.3334], ["Si", 0.5034, 0.2575, 0.333], ["Si", 0.7616, 0.0082, 0.3327], ["Si", 0.4992, 0.7524, 0.3312], ["Si", 0.7522, 0.4982, 0.3318], ["Si", 0.125, 0.125, 0.29], ["Si", 0.375, 0.375, 0.29], ["Si", 0.125, 0.625, 0.29], ["Si", 0.375, 0.875, 0.29], ["Si", 0.625, 0.125, 0.29], ["Si", 0.875, 0.375, 0.29], ["Si", 0.625, 0.625, 0.29], ["Si", 0.875, 0.875, 0.29], ["Si", 0.0, 0.0, 0.2486], ["Si", 0.25, 0.25, 0.2486], ["Si", 0.0, 0.5, 0.2486], ["Si", 0.25, 0.75, 0.2486], ["Si", 0.5, 0.0, 0.2486], ["Si", 0.75, 0.25, 0.2486], ["Si", 0.5, 0.5, 0.2486], ["Si", 0.75, 0.75, 0.2486], ["Si", 0.125, 0.375, 0.2071], ["Si", 0.375, 0.125, 0.2071], ["Si", 0.125, 0.875, 0.2071], ["Si", 0.375, 0.625, 0.2071], ["Si", 0.625, 0.375, 0.2071], ["Si", 0.875, 0.125, 0.2071], ["Si", 0.625, 0.875, 0.2071], ["Si", 0.875, 0.625, 0.2071], ["Si", 0.0, 0.25, 0.1657], ["Si", 0.25, 0.0, 0.1657], ["Si", 0.0, 0.75, 0.1657], ["Si", 0.25, 0.5, 0.1657], ["Si", 0.5, 0.25, 0.1657], ["Si", 0.75, 0.0, 0.1657], ["Si", 0.5, 0.75, 0.1657], ["Si", 0.75, 0.5, 0.1657], ["Si", 0.125, 0.125, 0.1243], ["Si", 0.375, 0.375, 0.1243], ["Si", 0.125, 0.625, 0.1243], ["Si", 0.375, 0.875, 0.1243], ["Si", 0.625, 0.125, 0.1243], ["Si", 0.875, 0.375, 0.1243], ["Si", 0.625, 0.625, 0.1243], ["Si", 0.875, 0.875, 0.1243], ["Si", 0.0023, 0.9969, 0.0842], ["Si", 0.2522, 0.2467, 0.0833], ["Si", 0.0018, 0.4961, 0.0817], ["Si", 0.2513, 0.7472, 0.0815], ["Si", 0.5008, 0.9973, 0.0823], ["Si", 0.7503, 0.2482, 0.0819], ["Si", 0.4997, 0.4985, 0.0832], ["Si", 0.7561, 0.7402, 0.0854], ["Si", 0.1257, 0.366, 0.0411], ["Si", 0.3722, 0.1199, 0.0406], ["Si", 0.1196, 0.8697, 0.0414], ["Si", 0.3739, 0.6173, 0.04], ["Si", 0.6192, 0.3703, 0.0412], ["Si", 0.8767, 0.1169, 0.0427], ["Si", 0.6267, 0.8578, 0.0464], ["Si", 0.8696, 0.6147, 0.0408], ["Si", 0.0223, 0.2162, 0.0015], ["Si", 0.2265, 0.0111, 0.0009], ["Si", 0.9701, 0.7643, 0.002], ["Si", 0.2655, 0.4726, 0.9994], ["Si", 0.4724, 0.2685, 0.0001], ["Si", 0.7667, 0.9647, 0.0076], ["Si", 0.5279, 0.7181, 0.0024], ["Si", 0.7257, 0.5066, 0.9987], ["O", 0.2956, 0.1917, 0.7079], ["O", 0.6413, 0.9928, 0.5711], ["O", 0.8472, 0.0734, 0.8476], ["O", 0.4754, 0.7893, 0.9628], ["Zr", 0.2012, 0.7962, 0.8645], ["Si", 0.2572, 0.6625, 0.6863], ["Si", 0.4013, 0.887, 0.9353], ["Si", 0.584, 0.4301, 0.5673], ["O", 0.1298, 0.6565, 0.893], ["O", 0.2773, 0.5274, 0.6666], ["O", 0.7237, 0.5182, 0.4846], ["Si", 0.2305, 0.0749, 0.6868], ["O", 0.47, 0.9587, 0.4537], ["O", 0.3275, 0.9699, 0.5161], ["O", 0.553, 0.4533, 0.8126], ["O", 0.122, 0.6354, 0.4303], ["Zr", 0.5825, 0.6338, 0.5014], ["Si", 0.5959, 0.0114, 0.7388], ["O", 0.9616, 0.7891, 0.5142], ["O", 0.846, 0.2985, 0.8919], ["O", 0.1997, 0.5296, 0.9589], ["O", 0.8362, 0.8525, 0.5796], ["O", 0.5112, 0.8967, 0.6275], ["O", 0.0298, 0.5021, 0.7765], ["O", 0.86, 0.7956, 0.8164], ["Zr", 0.0265, 0.6738, 0.7633], ["O", 0.1545, 0.6766, 0.7216], ["O", 0.6926, 0.1195, 0.9053], ["O", 0.8303, 0.6471, 0.7551], ["O", 0.8946, 0.3078, 0.7992], ["Si", 0.2047, 0.3096, 0.8315], ["O", 0.2998, 0.2721, 0.4607], ["O", 0.3097, 0.8354, 0.5842], ["O", 0.0861, 0.39, 0.8464], ["O", 0.6309, 0.6226, 0.7141], ["O", 0.8601, 0.0582, 0.6474], ["O", 0.0565, 0.4873, 0.6502], ["O", 0.6662, 0.088, 0.4267], ["O", 0.0251, 0.6969, 0.962], ["O", 0.2607, 0.829, 0.4531], ["O", 0.4931, 0.1403, 0.6165], ["O", 0.5094, 0.1319, 0.7455], ["Si", 0.8867, 0.8754, 0.482], ["O", 0.0864, 0.0941, 0.6794], ["O", 0.9943, 0.8744, 0.7547], ["O", 0.4099, 0.3492, 0.7556], ["O", 0.2424, 0.1107, 0.58], ["Zr", 0.5116, 0.6911, 0.7534], ["O", 0.9553, 0.4769, 0.4583], ["O", 0.0715, 0.7985, 0.5873], ["O", 0.1157, 0.9527, 0.8792], ["O", 0.6739, 0.0221, 0.9745], ["O", 0.8033, 0.2913, 0.4624], ["Zr", 0.2465, 0.1463, 0.5068], ["O", 0.8471, 0.5156, 0.6861], ["O", 0.1262, 0.2535, 0.536], ["O", 0.7219, 0.0057, 0.7645], ["Si", 0.9236, 0.4226, 0.6561], ["O", 0.3291, 0.3878, 0.83], ["O", 0.0604, 0.0421, 0.8056], ["O", 0.9584, 0.2728, 0.9612], ["O", 0.2062, 0.5982, 0.5951], ["O", 0.6323, 0.7236, 0.7973], ["Si", 0.5455, 0.2674, 0.6368], ["O", 0.471, 0.5043, 0.4592], ["O", 0.2585, 0.961, 0.7193], ["O", 0.2862, 0.9424, 0.9614], ["Zr", 0.4768, 0.3405, 0.4954], ["Si", 0.1518, 0.2314, 0.5841], ["Si", 0.8373, 0.4234, 0.4838], ["O", 0.1423, 0.1215, 0.4364], ["Si", 0.4298, 0.2423, 0.7231], ["O", 0.7215, 0.4248, 0.7483], ["O", 0.488, 0.508, 0.5381], ["O", 0.3131, 0.0167, 0.6501], ["Si", 0.9472, 0.7639, 0.5631], ["O", 0.5077, 0.8862, 0.7431], ["O", 0.0307, 0.1895, 0.6085], ["Zr", 0.1647, 0.9183, 0.7701], ["O", 0.9817, 0.9633, 0.458], ["O", 0.4899, 0.9993, 0.9228], ["O", 0.5695, 0.2704, 0.4522], ["O", 0.9192, 0.6206, 0.5713], ["O", 0.8688, 0.8692, 0.9881], ["O", 0.8087, 0.7914, 0.4506], ["O", 0.6119, 0.3156, 0.5382], ["O", 0.1514, 0.7543, 0.8033], ["Si", 0.084, 0.5884, 0.9339], ["Si", 0.7549, 0.5447, 0.7234], ["O", 0.9364, 0.2845, 0.6744], ["O", 0.9837, 0.4842, 0.9239], ["Zr", 0.7269, 0.3953, 0.8086], ["Si", 0.8898, 0.3722, 0.9323], ["Si", 0.4191, 0.4422, 0.7943], ["O", 0.7765, 0.4339, 0.9584], ["O", 0.6268, 0.6146, 0.9859], ["Si", 0.77, 0.1838, 0.8697], ["O", 0.8666, 0.4148, 0.6111], ["Si", 0.7254, 0.893, 0.5476], ["Si", 0.0248, 0.3707, 0.7998], ["O", 0.1257, 0.1154, 0.9866], ["O", 0.8817, 0.4105, 0.5312], ["Zr", 0.6802, 0.0462, 0.6306], ["O", 0.2132, 0.3513, 0.6076], ["O", 0.267, 0.9611, 0.8213], ["O", 0.7939, 0.5598, 0.8293], ["O", 0.6631, 0.7671, 0.5327], ["Si", 0.2041, 0.7484, 0.6019], ["O", 0.2206, 0.764, 0.6518], ["O", 0.2124, 0.1796, 0.8566], ["O", 0.3704, 0.3716, 0.9858], ["Si", 0.8441, 0.493, 0.5702], ["Si", 0.7717, 0.6816, 0.8035], ["Zr", 0.8721, 0.9733, 0.7985], ["O", 0.6776, 0.2433, 0.8377], ["Si", 0.5958, 0.0897, 0.9396], ["Si", 0.972, 0.1538, 0.6523], ["O", 0.4959, 0.2923, 0.6826], ["Si", 0.1894, 0.4857, 0.6278], ["O", 0.5322, 0.2115, 0.9588], ["O", 0.6071, 0.0003, 0.6888], ["O", 0.3885, 0.7201, 0.7022], ["Zr", 0.3927, 0.0008, 0.5852], ["O", 0.3858, 0.581, 0.7779], ["O", 0.1447, 0.2841, 0.7859], ["O", 0.7915, 0.9574, 0.5084], ["Si", 0.1614, 0.0466, 0.844], ["O", 0.3947, 0.2073, 0.529], ["O", 0.3532, 0.8167, 0.8952], ["O", 0.6978, 0.5258, 0.5717], ["O", 0.5253, 0.3922, 0.6109], ["O", 0.6174, 0.6564, 0.4298], ["O", 0.4442, 0.7536, 0.4961], ["Si", 0.3768, 0.8739, 0.4807], ["O", 0.6883, 0.2258, 0.6393], ["Zr", 0.4314, 0.8955, 0.6791]]}, "structure_after_r2scan": {"lattice_angstrom": [[10.88, 0.0, 0.0], [0.0, 10.88, 0.0], [0.0, 0.0, 32.826]], "sites_fractional": [["Si", 0.0278, 0.0311, 0.4136], ["Si", 0.2405, 0.2321, 0.4126], ["Si", 0.0198, 0.5285, 0.4155], ["Si", 0.2172, 0.7416, 0.4117], ["Si", 0.5362, 0.0155, 0.4114], ["Si", 0.7048, 0.2388, 0.4255], ["Si", 0.5212, 0.541, 0.4121], ["Si", 0.7359, 0.7393, 0.4094], ["Si", 0.1257, 0.3788, 0.3756], ["Si", 0.3859, 0.127, 0.3732], ["Si", 0.1194, 0.8829, 0.3705], ["Si", 0.3701, 0.6364, 0.3734], ["Si", 0.6285, 0.3826, 0.376], ["Si", 0.8732, 0.1443, 0.3787], ["Si", 0.6318, 0.878, 0.3683], ["Si", 0.8759, 0.6226, 0.3719], ["Si", 0.0004, 0.2523, 0.3329], ["Si", 0.2556, 0.0026, 0.3313], ["Si", 0.9972, 0.7523, 0.3305], ["Si", 0.2523, 0.5009, 0.3324], ["Si", 0.5043, 0.2582, 0.332], ["Si", 0.7626, 0.0096, 0.3321], ["Si", 0.4998, 0.7524, 0.3304], ["Si", 0.7511, 0.4976, 0.3311], ["Si", 0.125, 0.125, 0.29], ["Si", 0.375, 0.375, 0.29], ["Si", 0.125, 0.625, 0.29], ["Si", 0.375, 0.875, 0.29], ["Si", 0.625, 0.125, 0.29], ["Si", 0.875, 0.375, 0.29], ["Si", 0.625, 0.625, 0.29], ["Si", 0.875, 0.875, 0.29], ["Si", 0.0, 0.0, 0.2486], ["Si", 0.25, 0.25, 0.2486], ["Si", 0.0, 0.5, 0.2486], ["Si", 0.25, 0.75, 0.2486], ["Si", 0.5, 0.0, 0.2486], ["Si", 0.75, 0.25, 0.2486], ["Si", 0.5, 0.5, 0.2486], ["Si", 0.75, 0.75, 0.2486], ["Si", 0.125, 0.375, 0.2071], ["Si", 0.375, 0.125, 0.2071], ["Si", 0.125, 0.875, 0.2071], ["Si", 0.375, 0.625, 0.2071], ["Si", 0.625, 0.375, 0.2071], ["Si", 0.875, 0.125, 0.2071], ["Si", 0.625, 0.875, 0.2071], ["Si", 0.875, 0.625, 0.2071], ["Si", 0.0, 0.25, 0.1657], ["Si", 0.25, 0.0, 0.1657], ["Si", 0.0, 0.75, 0.1657], ["Si", 0.25, 0.5, 0.1657], ["Si", 0.5, 0.25, 0.1657], ["Si", 0.75, 0.0, 0.1657], ["Si", 0.5, 0.75, 0.1657], ["Si", 0.75, 0.5, 0.1657], ["Si", 0.125, 0.125, 0.1243], ["Si", 0.375, 0.375, 0.1243], ["Si", 0.125, 0.625, 0.1243], ["Si", 0.375, 0.875, 0.1243], ["Si", 0.625, 0.125, 0.1243], ["Si", 0.875, 0.375, 0.1243], ["Si", 0.625, 0.625, 0.1243], ["Si", 0.875, 0.875, 0.1243], ["Si", 0.001, 0.9982, 0.0841], ["Si", 0.2511, 0.2483, 0.0831], ["Si", 0.0009, 0.4974, 0.0817], ["Si", 0.2509, 0.7479, 0.0815], ["Si", 0.5002, 0.9984, 0.0817], ["Si", 0.7499, 0.2488, 0.0819], ["Si", 0.4983, 0.4997, 0.0832], ["Si", 0.7511, 0.7458, 0.0841], ["Si", 0.1257, 0.3691, 0.0404], ["Si", 0.371, 0.1217, 0.0402], ["Si", 0.1195, 0.8708, 0.0416], ["Si", 0.372, 0.6176, 0.0394], ["Si", 0.6185, 0.3723, 0.0414], ["Si", 0.8764, 0.119, 0.0419], ["Si", 0.6248, 0.8653, 0.0424], ["Si", 0.8686, 0.6179, 0.0411], ["Si", 0.023, 0.2191, 0.0013], ["Si", 0.2235, 0.0137, 0.001], ["Si", 0.9715, 0.7649, 0.0023], ["Si", 0.2657, 0.473, 0.9976], ["Si", 0.4719, 0.2712, 0.0005], ["Si", 0.772, 0.9692, 0.004], ["Si", 0.524, 0.7179, 0.0013], ["Si", 0.7237, 0.5113, 0.9998], ["O", 0.2769, 0.1858, 0.7085], ["O", 0.6347, 0.9958, 0.5666], ["O", 0.8284, 0.0973, 0.8418], ["O", 0.4614, 0.777, 0.9606], ["Zr", 0.1942, 0.8091, 0.8638], ["Si", 0.2572, 0.6561, 0.6819], ["Si", 0.3959, 0.8871, 0.9362], ["Si", 0.5721, 0.433, 0.5648], ["O", 0.1263, 0.6686, 0.8924], ["O", 0.2716, 0.5229, 0.6605], ["O", 0.722, 0.5199, 0.4815], ["Si", 0.2201, 0.0717, 0.6828], ["O", 0.4704, 0.9551, 0.4513], ["O", 0.3227, 0.9693, 0.512], ["O", 0.5573, 0.4919, 0.7916], ["O", 0.1224, 0.634, 0.4281], ["Zr", 0.5788, 0.6314, 0.4996], ["Si", 0.5869, 0.006, 0.7334], ["O", 0.9619, 0.7952, 0.5133], ["O", 0.8359, 0.3014, 0.8945], ["O", 0.2006, 0.5277, 0.9559], ["O", 0.8295, 0.857, 0.5772], ["O", 0.5001, 0.8995, 0.6218], ["O", 0.0364, 0.543, 0.7865], ["O", 0.8539, 0.8194, 0.8132], ["Zr", 0.0318, 0.6978, 0.759], ["O", 0.146, 0.6684, 0.7144], ["O", 0.6578, 0.1325, 0.8961], ["O", 0.8338, 0.6637, 0.752], ["O", 0.9069, 0.3514, 0.8115], ["Si", 0.2206, 0.3284, 0.8336], ["O", 0.2996, 0.273, 0.4574], ["O", 0.2997, 0.8427, 0.5782], ["O", 0.1182, 0.4225, 0.8526], ["O", 0.6334, 0.613, 0.7128], ["O", 0.8519, 0.0675, 0.641], ["O", 0.0504, 0.4901, 0.6396], ["O", 0.6617, 0.0897, 0.4241], ["O", 0.0284, 0.6977, 0.9622], ["O", 0.2597, 0.8278, 0.4501], ["O", 0.4872, 0.1454, 0.6098], ["O", 0.4977, 0.126, 0.7399], ["Si", 0.888, 0.8791, 0.4799], ["O", 0.0786, 0.0964, 0.6722], ["O", 0.9961, 0.8966, 0.7531], ["O", 0.4026, 0.3453, 0.7515], ["O", 0.2304, 0.1102, 0.5763], ["Zr", 0.5079, 0.6779, 0.7511], ["O", 0.9557, 0.479, 0.4571], ["O", 0.0632, 0.7971, 0.5883], ["O", 0.1092, 0.9671, 0.8778], ["O", 0.7073, 0.034, 0.9649], ["O", 0.8033, 0.2933, 0.46], ["Zr", 0.2383, 0.1436, 0.5006], ["O", 0.8568, 0.5303, 0.6825], ["O", 0.1215, 0.2537, 0.5298], ["O", 0.7144, 0.0098, 0.7589], ["Si", 0.919, 0.4304, 0.651], ["O", 0.3556, 0.3876, 0.8279], ["O", 0.0564, 0.0652, 0.8058], ["O", 0.9622, 0.2793, 0.9606], ["O", 0.2076, 0.603, 0.5893], ["O", 0.6289, 0.7459, 0.7906], ["Si", 0.5328, 0.2699, 0.6333], ["O", 0.4708, 0.5036, 0.4574], ["O", 0.2435, 0.9545, 0.7144], ["O", 0.2796, 0.9431, 0.9609], ["Zr", 0.4725, 0.3361, 0.4923], ["Si", 0.145, 0.2342, 0.5779], ["Si", 0.8354, 0.4247, 0.4811], ["O", 0.1447, 0.1218, 0.4332], ["Si", 0.4147, 0.2361, 0.7195], ["O", 0.7588, 0.4275, 0.7459], ["O", 0.4755, 0.5067, 0.5353], ["O", 0.311, 0.0223, 0.6472], ["Si", 0.9412, 0.7678, 0.5617], ["O", 0.5005, 0.8802, 0.7371], ["O", 0.0211, 0.2021, 0.6026], ["Zr", 0.1658, 0.9462, 0.7699], ["O", 0.9851, 0.9662, 0.4567], ["O", 0.4929, 0.9949, 0.9281], ["O", 0.5726, 0.2706, 0.4516], ["O", 0.9085, 0.6248, 0.5685], ["O", 0.8727, 0.8692, 0.9864], ["O", 0.812, 0.7939, 0.4484], ["O", 0.6023, 0.3149, 0.5379], ["O", 0.1555, 0.7796, 0.7993], ["Si", 0.0838, 0.5917, 0.9329], ["Si", 0.7669, 0.5524, 0.721], ["O", 0.9322, 0.2922, 0.6695], ["O", 0.98, 0.4903, 0.9217], ["Zr", 0.7338, 0.4215, 0.806], ["Si", 0.8882, 0.378, 0.9335], ["Si", 0.4159, 0.4484, 0.7867], ["O", 0.7764, 0.44, 0.9592], ["O", 0.6254, 0.6171, 0.9845], ["Si", 0.7537, 0.2034, 0.8677], ["O", 0.8438, 0.424, 0.609], ["Si", 0.7216, 0.8969, 0.5438], ["Si", 0.0388, 0.4114, 0.8091], ["O", 0.1244, 0.1176, 0.985], ["O", 0.8751, 0.4132, 0.5294], ["Zr", 0.6707, 0.0511, 0.6262], ["O", 0.212, 0.3543, 0.5998], ["O", 0.2654, 0.9855, 0.8209], ["O", 0.7815, 0.5881, 0.8274], ["O", 0.6629, 0.7706, 0.528], ["Si", 0.202, 0.752, 0.5978], ["O", 0.2345, 0.7639, 0.6474], ["O", 0.2131, 0.1968, 0.8573], ["O", 0.3707, 0.372, 0.9833], ["Si", 0.8314, 0.4988, 0.5667], ["Si", 0.7671, 0.706, 0.7992], ["Zr", 0.8658, 0.9937, 0.7946], ["O", 0.6708, 0.2795, 0.8357], ["Si", 0.5984, 0.0934, 0.9384], ["Si", 0.9648, 0.1618, 0.6463], ["O", 0.4696, 0.2873, 0.6775], ["Si", 0.1869, 0.4876, 0.6204], ["O", 0.5389, 0.2117, 0.9605], ["O", 0.5997, 0.9968, 0.6834], ["O", 0.3887, 0.7082, 0.6988], ["Zr", 0.3852, 0.0079, 0.5782], ["O", 0.3598, 0.5801, 0.7716], ["O", 0.147, 0.3195, 0.7895], ["O", 0.7922, 0.9625, 0.5057], ["Si", 0.1577, 0.0655, 0.8445], ["O", 0.3888, 0.1961, 0.5248], ["O", 0.3465, 0.8322, 0.8931], ["O", 0.6846, 0.533, 0.566], ["O", 0.518, 0.3992, 0.6094], ["O", 0.6146, 0.6599, 0.4283], ["O", 0.4409, 0.7518, 0.4946], ["Si", 0.3753, 0.8715, 0.4777], ["O", 0.6744, 0.2289, 0.6393], ["Zr", 0.4217, 0.8883, 0.6733]]}, "definitions": "The barrier for holes is the channel's valence edge less the insulator's, and that for electrons is the insulator's conduction edge less the channel's. By our own rule, the glass's valence edge passes over one filled level for every 20 anions, which in oxides usually puts it 0.2 to 0.7 eV under the highest, and with nitrogen can put it further. Its conduction edge passes over up to as many empty levels that are spread over fewer than ten atoms.", "run_times": ["r²SCAN and HSE06 on the channel's crystal in our DFT code (8 atoms): 26 s on 16 vCPUs (Intel Xeon).", "melt, quench and vibrations of the glass with PET-MAD, 6 runs (111 atoms): 1,100 to 2,789 s each on 4 vCPUs (AMD EPYC, Intel Xeon).", "r²SCAN relaxation of the glass in our DFT code, 6 runs (111 atoms): 137 to 367 s each on 16 vCPUs (AMD EPYC, Intel Xeon).", "levels of the glass in our DFT code, once with HSE06 and twice with dielectric-dependent PBE0, 6 runs (111 atoms): 236 to 490 s each on 16 vCPUs (AMD EPYC, Intel Xeon).", "melt and quench of the insulator on the channel with PET-MAD, 10 runs (224 atoms): 1,197 to 2,901 s each on 16 vCPUs (AMD EPYC, Intel Xeon).", "r²SCAN relaxation of the stack in our DFT code, 10 runs (224 atoms): 91 to 194 s each on 16 vCPUs (AMD EPYC, Intel Xeon)."]}